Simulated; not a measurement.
{"formula": "BaMg2Ag", "space_group": "R3m", "property": "orbital make-up of the electronic states", "method": {"name": "r²SCAN, with Löwdin's projections of the states", "program": "our DFT code", "known_error": "In our tests on 61 crystals, our DFT code and VASP agreed within 0.05 eV on a centre and 1 point on a share nine times in ten, but another choice of orbitals often changes a share by 10 to 60% of itself, and typically moves a centre by 0.1 eV, or by 0.3 for an early metal's d and 0.7 for a metal's p."}, "notes": ["Our DFT code projects the states on free atoms' orbitals, made orthogonal by Löwdin's method, and our own script averages over energy, so counts and shares are approximate.", "A shell's centre is the mean energy of the middle 80% of its filled states, over all its element's atoms, and its marks are the means around their 10% and 90% points. Its count includes its share of the bonds, so a formally empty shell has one too.", "Energies are from the Fermi level, and states are counted down to −12 eV, or −17 for Ba 5p. A shell may have gaps between its marks, so its centre is a mean and needn't be a level. Weight in a distant band can pull a mark far out, and the centre too.", "Densities of states are of both spins, and are converged to about 5%, except beside narrow peaks and in dips. Those at the Fermi level are averaged over about 0.1 eV, so beside a steep edge they take in its tail.", "The empty d shell of Ba is projected on for the shares, and not for the counts.", "The d shell of Ba is wide enough to take in part of the neighbours' states, so its weight at the Fermi level can be too high.", "These states are calculated without spin–orbit coupling, which would split Ba 5p."], "caution": "Some of these results are doubtful; see the notes after them.", "values": {"filled_shells": {"Ba 5p": {"electrons_per_atom": 6.0, "centre_eV": -14.35, "lower_mark_eV": -14.4, "upper_mark_eV": -14.3}, "Ag 4d": {"electrons_per_atom": 9.9, "centre_eV": -5.06, "lower_mark_eV": -5.3, "upper_mark_eV": -4.8}}, "states_at_the_fermi_level_per_eV_per_atom": 0.58, "mean_states_per_eV_per_atom_in_ranges_from_the_fermi_level": {"−1.5 to 0 eV": 0.48, "−0.3 to 0 eV": 0.71, "0 to 0.3 eV": 0.53, "0 to 1.5 eV": 0.72}, "shares_at_the_fermi_level_percent": {"Ba 5d": 40, "Ag 4d": 1, "the rest": 58}, "states_at_the_fermi_level_per_eV_per_atom_of_its_element": {"Ba 5d": 0.94, "Ag 4d": 0.029}}, "structure": {"cell": {"a": 4.938, "c": 17.931}, "sites": [["Ba", "3a", 0, 0, 0], ["Mg", "3a", 0, 0, 0.1955], ["Mg", "3a", 0, 0, 0.4787], ["Ag", "3a", 0, 0, 0.8113]], "relaxed_in": "r²SCAN", "starting_structure": "a calculated one from the Alexandria database"}, "ground_state": {"method": "r²SCAN", "program": "our DFT code", "energy_above_hull_meV_per_atom": 66, "magnetic_order": "ferromagnetic", "kind_of_order_is_decided_in_this_method": false}, "notes_on_the_results": {"notes": ["Within 1.5 eV of the Fermi level the density of states, per eV and atom and averaged over about 0.1 eV, is highest (1.06) at +1.10 eV. It stays above half of that from +0.18 to +1.43 eV. Within 1.5 eV of the Fermi level it is lowest (0.38) at the lower end of that range.", "The rest of the states lies in shells that aren't named, such as most elements' outer s, or in no orbital, as between the atoms. At the Fermi level it is so large that the named shells are a poor description. Most metals' empty p shells aren't projected on, so their neighbours' counts and shares take in part of that weight.", "The remaining notes are on the crystal's structure and ground state.", "The crystal lies 66 meV per atom above another structure of this formula, one from Alexandria in space group Cmcm.", "The magnetic order is undecided, since no order with opposed spins was tried. DFT often gives a metal weak moments that the real one lacks, so this one's may not be real."]}, "run_times": {"this_property": ["Our DFT code, r²SCAN single point with density of states, 2 runs (4 atoms, 9×9×9 k-mesh, 16×16×16 k-mesh for the density of states, spin-polarised): 54 to 58 s each on 16 vCPUs.", "Of these, the runs added for the analysis of the shells (methods run: r²SCAN) used 15 vCPU-minutes.", "Of these, the runs added for the analysis of the Fermi level (methods run: r²SCAN) used 14 vCPU-minutes.", "A calculation may also rest on runs that weren't added for it."]}}